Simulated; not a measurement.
{"title": "On CuCl₂(001), one Cu atom takes 1 PEt₃", "sort": "ligand addition", "process": "A model of a step in thermal atomic layer etching. Materials and reagents are varied systematically, so this pair needn't be a known or workable etch.", "surface": "CuCl₂(001). The reacting atom is one of the top Cu atoms, chosen for its low coordination. It starts with 4 Cl as neighbours, of which no Cl is terminal.", "notation": "Each energy is that of its equation's right side less the left, so it's negative where energy is released. What isn't in square brackets is a gas. PEt₃ is triethylphosphine.", "series": [{"series": "On chlorides, heavier halides and chlorinated surfaces, a metal atom takes 1 PEt₃", "what_changes": "the surface", "here": "CuCl₂(001)"}, {"series": "On CuCl₂(001), one Cu atom takes 1 of a neutral base", "what_changes": "the ligand", "here": "PEt₃"}, {"series": "On CuCl₂(001), one Cu atom takes one PEt₃ after another", "what_changes": "their number", "here": 1}], "method": {"slab": "The slab was cut from the crystal, at r²SCAN+rVV10's lattice, as a stoichiometric and nonpolar one whose ending the learned potential PET-MAD chose. Both its sides were relaxed in r²SCAN+rVV10 before its lowest atoms were held. Its ions start in high spin, all parallel. The searches for lower electronic states keep that order, and no Hubbard U is used. For this record DFT relaxed all but the 30 held atoms of the slab's 90 (Cu₃₀Cl₆₀), in a periodic cell of 13.04 by 13.04 Å at 101° (1.67 nm²) that is 27.5 Å high.", "dft": "Plane-wave PAW DFT in our DFT code, with a cutoff of 570 eV (around which the plane waves fade out), the Γ point alone, Gaussian smearing of 0.02 eV and a dipole correction. Each gas is one molecule in a box, at the same cutoff. Structures were converged on r²SCAN+rVV10's own forces, to 0.03 eV/Å unless a doubt says otherwise, by our optimiser, in which a learned potential only chooses the next point. Each energy is then a single point with a search for lower electronic states, magnetic ones included. The values in HSE06-D3(BJ), rev-vdW-DF2 and RPBE are such single points on r²SCAN+rVV10's structures, and not those methods' own minima or saddles. RPBE has no dispersion term, so can put a state that dispersion binds, as it does a large adsorbed molecule, far too high.", "search": "Each changed surface was searched with the potential PET-MAD-S 1.6, learned from r²SCAN without spin, with D3(BJ) added, in 144 to 480 relaxations from random starts, short hot dynamics, ligands placed anew and hops of anions. The lowest forms were then annealed and ranked again by a second learned potential, for further starts. Only forms in which every ligand is whole and bonded to the reacting atom, and no other metal atom has moved by over 1.6 Å, were counted. Those counts include a deeper search, from new starts and with more moves of anions, for the surface without its Cu atom and 2 Cl. The vacancy was also searched without the limit on moves, which gained 0.1 eV at most. Molecules' shapes and spins were searched with the learned potential OrbMol-v2. DFT relaxed the lowest one or few of each, and its own lowest is given. A lower form may exist.", "crystal": "The bulk crystal is CuCl₂ in the space group C2/m, relaxed in r²SCAN+rVV10, with a 7×7×4 mesh of k-points. It starts as a ferromagnet, and its largest moment in μB ends at 0.7 in HSE06-D3(BJ), 0.5 in RPBE, 0.5 in rev-vdW-DF2 and 0.6 in r²SCAN+rVV10."}, "known_errors": ["This sort of step hasn't been checked against measurements on surfaces.", "A search with twice the effort and another seed led DFT to a form of one of the changed surfaces over 0.1 eV lower in 11 of 46 repeated cases (by up to 1.33 eV). Those repeats were made without any deeper search. On halides, slabs with 1.5 to 2.1 times the atoms changed 12 cases' energies by 0.076 eV on average (2.1% of their mean size), and by at most 0.22. VASP, on the same structures and where it found the same total moments, changed 26 cases' energies by 0.035 eV on average (1.3% of their mean size), and by at most 0.18. A finer k-mesh changed 24 cases' energies by 0.007 eV on average (0.2% of their mean size), and by at most 0.08.", "With two or more ligands on the atom, one search alone can miss a far lower form. ", "Molecules and crystals passed our check of the changes between like cases, against measured or tabulated enthalpies, which include the vibrations that these energies lack. r²SCAN+rVV10's mean errors, with their shares of the enthalpies' mean size, were 0.17 eV (5%) for 19 sublimations of halides, 0.10 eV (9%) for 13 gaseous dimers and adducts, 0.31 eV (33%) for 9 gas reactions that each exchange two to four F for Cl (half of it from InF₃ alone) and 0.33 eV (35%) for 4 reactions that form gaseous acetylacetonates. In the first two groups its values mostly lie above the enthalpies. On r²SCAN+rVV10's structures the four shares were 4, 8, 50 and 52% in HSE06-D3(BJ); 11, 10, 39 and 46% in rev-vdW-DF2; 43, 42, 41 and 53% in RPBE; 4, 5, 35 and 24% in ωB97M-V.", "Energies are electronic ones, extrapolated to no smearing, with no zero-point, thermal or entropy terms and no spin–orbit coupling. They hold for this slab and coverage, and the slab's size wasn't varied for this case.", "These are differences between minima. No barrier was calculated, nor any decomposition of the ligands, and each gas is the one written molecule, though some would condense or form larger ones."], "values": [{"quantity": "energy to take up the last ligand", "definition": "[the starting surface] + PEt₃ → [the surface with 1 PEt₃ on its Cu atom]", "eV": {"r²SCAN+rVV10": -1.03, "HSE06-D3(BJ)": -0.99, "rev-vdW-DF2": -1.51, "RPBE": -0.06}, "agreement": "The 3 methods with dispersion agree on the sign, and span 0.52 eV, or 50% of r²SCAN+rVV10's value. RPBE, without dispersion, has the same sign as r²SCAN+rVV10."}, {"quantity": "energy for the atom to leave with its ligands", "definition": "[the surface with 1 PEt₃ on its Cu atom] → [the surface without its Cu atom and 2 Cl] + CuCl₂(PEt₃)", "eV": {"r²SCAN+rVV10": 2.49, "HSE06-D3(BJ)": 2.65, "rev-vdW-DF2": 2.48, "RPBE": -0.09}, "agreement": "The 3 methods with dispersion agree on the sign, and span 0.17 eV, or 7% of r²SCAN+rVV10's value. RPBE, without dispersion, has the opposite sign to r²SCAN+rVV10."}, {"quantity": "energy for the atom to leave as its plain halide", "definition": "[the starting surface] → [the surface without its Cu atom and 2 Cl] + CuCl₂", "eV": {"r²SCAN+rVV10": 3.57, "HSE06-D3(BJ)": 3.71, "rev-vdW-DF2": 2.79, "RPBE": 1.26}, "agreement": "The 3 methods with dispersion agree on the sign, and span 0.92 eV, or 26% of r²SCAN+rVV10's value. RPBE, without dispersion, has the same sign as r²SCAN+rVV10."}, {"quantity": "energy of the whole removal from this site", "definition": "[the starting surface] + PEt₃ → [the surface without its Cu atom and 2 Cl] + CuCl₂(PEt₃)", "eV": {"r²SCAN+rVV10": 1.47, "HSE06-D3(BJ)": 1.66, "rev-vdW-DF2": 0.97, "RPBE": -0.16}, "agreement": "The 3 methods with dispersion agree on the sign, and span 0.69 eV, or 47% of r²SCAN+rVV10's value. RPBE, without dispersion, has the opposite sign to r²SCAN+rVV10."}, {"quantity": "energy of the whole removal from the bulk crystal", "definition": "[one Cu atom's share of the bulk crystal] + PEt₃ → CuCl₂(PEt₃)", "eV": {"r²SCAN+rVV10": -0.09, "HSE06-D3(BJ)": 0.06, "rev-vdW-DF2": -0.26, "RPBE": -0.88}, "agreement": "The 3 methods with dispersion disagree on the sign, and span 0.32 eV. RPBE, without dispersion, has the same sign as r²SCAN+rVV10."}], "notes": ["In 4 of the slabs the program warned of a lower magnetic state than the order that is kept.", "In the search for the surface with 1 PEt₃ on its Cu atom, the learned potential met a form 0.72 eV below its own lowest, in which a ligand broke up or bonded to another atom than a metal's, and which DFT didn't calculate. That form was passed over, so the state may be metastable.", "In RPBE and rev-vdW-DF2 a slab has next to no gap where r²SCAN+rVV10 gives it one, so those values are less sure.", "HSE06-D3(BJ)'s values are less sure, since the program warned of the surface with 1 PEt₃ on its Cu atom and the surface without its Cu atom and 2 Cl (changed order, lower energy magnetic state).", "rev-vdW-DF2's values are less sure, since the program warned of the starting surface, the surface with 1 PEt₃ on its Cu atom, the surface without its Cu atom and 2 Cl and CuCl₂ (lower energy magnetic state, changed order, unconfirmed state, fractionally occupied shell).", "RPBE's values are less sure, since the program warned of the starting surface, the surface with 1 PEt₃ on its Cu atom, the surface without its Cu atom and 2 Cl and CuCl₂ (lower energy magnetic state, changed order, unconfirmed state, changed orbitals)."], "states": {"about": "All of these are r²SCAN+rVV10's, unless a key names another method. An atom's number is its place in the cell, and a bonded neighbour is any atom within about 1.3 times the sum of the covalent radii. Atoms' moments are Hirshfeld's. A slab's gap and edges are those of the whole thin slab at its k-points, surface states and underside included, so they aren't the material's own. Where a molecule has no bound empty level, its LUMO is a state of its box. The dipole is the whole cell's, and is positive where its positive end is on top. Numbers differ from state to state. Positions are those of the reacting atom, its ligands and their bonded neighbours, or of the atoms around a vacancy, with the vacuum along +z.", "each": [{"state": "the starting surface", "formula": "Cu₃₀Cl₆₀", "bonded_neighbours_Å": {"Cu22": "Cl46 2.28, Cl54 2.28, Cl73 2.28, Cl81 2.28"}, "bonds_that_tie_it_to_the_surface_Å": {"Cu22": [2.28, 2.28, 2.28, 2.28]}, "bader_charges_e": {"Cu22": 1.01}, "moments_muB": {"cell": 30.0, "Cu22": 0.58, "sizes on the other Cu": "0.58 to 0.58"}, "gap_eV": {"r²SCAN+rVV10": 0.87, "HSE06-D3(BJ)": 2.53}, "band_edges_from_the_vacuum_eV": {"r²SCAN+rVV10": {"highest_filled": -7.12, "lowest_empty": -6.25}, "HSE06-D3(BJ)": {"highest_filled": -7.99, "lowest_empty": -5.46}}, "dipole_e_Å": 0.0, "positions_Å": "Cu22 5.84 7.99 13.11; Cl46 7.50 8.77 11.75; Cl54 5.40 6.21 11.75; Cl73 6.27 9.77 14.47; Cl81 4.18 7.21 14.47"}, {"state": "the surface with 1 PEt₃ on its Cu atom", "formula": "Cu₃₀PC₆H₁₅Cl₆₀", "other_starts_relaxed_by_dft_lie_higher_by_eV": [0.1, 0.14, 0.16], "bonded_neighbours_Å": {"Cu22": "Cl73 2.29, Cl55 2.38, Cl81 2.42, Cl46 2.42, P91 2.30"}, "bonds_that_tie_it_to_the_surface_Å": {"Cu22": [2.29, 2.38, 2.42, 2.42]}, "ligands'_bonds_to_metal_atoms_Å": ["PEt₃: P91–Cu22 2.30"], "rise_from_its_starting_place_Å": 1.54, "bader_charges_e": {"Cu22": 0.83, "P91": 1.77, "sum over the ligands": 0.48}, "moments_muB": {"cell": 30.0, "Cu22": 0.5, "P91": 0.17, "sizes on the other Cu": "0.57 to 0.60"}, "gap_eV": {"r²SCAN+rVV10": 0.51, "HSE06-D3(BJ)": 2.11}, "band_edges_from_the_vacuum_eV": {"r²SCAN+rVV10": {"highest_filled": -5.55, "lowest_empty": -5.04}, "HSE06-D3(BJ)": {"highest_filled": -6.34, "lowest_empty": -4.23}}, "dipole_e_Å": 1.35, "positions_Å": "Cu22 6.42 8.09 14.65; Cl46 7.26 8.74 12.48; Cl55 7.93 6.25 14.57; Cl73 6.13 10.34 14.95; Cl81 4.17 7.27 14.33; P91 6.31 7.73 16.92; C92 5.81 6.02 17.29; C93 5.58 5.70 18.77; C94 7.95 7.97 17.70; C95 8.40 9.43 17.77; C96 5.18 8.82 17.85; C97 3.70 8.65 17.52; H98 4.90 5.83 16.71; H99 6.58 5.37 16.87; H100 4.78 6.30 19.19; H101 5.30 4.65 18.88; H102 6.48 5.86 19.36; H103 7.89 7.54 18.71; H104 8.66 7.37 17.13; H105 8.40 9.89 16.78; H106 9.42 9.48 18.16; H107 7.76 10.02 18.42; H108 5.37 8.61 18.91; H109 5.50 9.84 17.66; H110 3.37 7.61 17.64; H111 3.10 9.28 18.17; H112 3.50 8.94 16.49"}, {"state": "PEt₃", "formula": "PC₆H₁₅", "other_starts_relaxed_by_dft_lie_higher_by_eV": [0.1], "bader_charges_e": {"P1": 1.51}}, {"state": "the surface without its Cu atom and 2 Cl", "formula": "Cu₂₉Cl₅₈", "other_starts_relaxed_by_dft_lie_higher_by_eV": [0.18, 0.59], "bonded_neighbours_Å": {"Cl53": "Cu24 2.13, Cu10 2.65", "Cl45": "Cu18 2.13, Cu6 2.65", "Cu24": "Cl53 2.13, Cl84 2.23, Cl61 2.26, Cl81 2.55", "Cu18": "Cl45 2.13, Cl69 2.23, Cl39 2.26, Cl70 2.55", "Cu10": "Cl54 2.27, Cl51 2.28, Cl62 2.29, Cl59 2.32, Cl53 2.65", "Cu6": "Cl54 2.27, Cl51 2.28, Cl46 2.29, Cl43 2.32, Cl45 2.65"}, "moments_muB": {"cell": 29.0, "sizes on the other Cu": "0.57 to 0.59"}, "gap_eV": {"r²SCAN+rVV10": 0.5, "HSE06-D3(BJ)": 2.05}, "dipole_e_Å": 0.07, "positions_Å": "Cu6 9.26 7.32 13.03; Cu10 7.19 4.78 13.03; Cu18 7.91 10.75 12.78; Cu24 3.55 5.42 12.78; Cl45 7.45 8.87 11.88; Cl53 5.30 6.25 11.88"}, {"state": "CuCl₂(PEt₃)", "formula": "CuPC₆H₁₅Cl₂", "other_starts_relaxed_by_dft_lie_higher_by_eV": [0.05], "bonded_neighbours_Å": {"Cu1": "Cl3 2.11, Cl2 2.12, P4 2.22"}, "bader_charges_e": {"Cu1": 0.73, "Cl2": -0.6, "Cl3": -0.6, "P4": 1.82}, "moments_muB": {"molecule": 1.0, "Cu1": 0.48, "P4": 0.17, "Cl2": 0.13, "Cl3": 0.13}, "homo_lumo_gap_eV": {"r²SCAN+rVV10": 1.15, "HSE06-D3(BJ)": 2.52}, "positions_Å": "Cu1 7.20 9.19 7.36; Cl2 6.02 7.47 7.77; Cl3 7.81 10.82 6.18; P4 8.58 9.07 9.09; C5 9.79 10.42 9.22; C6 9.14 11.76 9.55; C7 7.69 8.98 10.68; C8 8.58 8.86 11.92; C9 9.54 7.53 8.96; C10 10.23 7.38 7.60; H11 10.28 10.48 8.25; H12 10.54 10.15 9.96; H13 9.89 12.55 9.55; H14 8.38 12.02 8.81; H15 8.67 11.75 10.54; H16 7.06 9.87 10.74; H17 7.01 8.13 10.58; H18 9.17 7.95 11.90; H19 7.96 8.83 12.82; H20 9.26 9.70 12.02; H21 10.27 7.50 9.77; H22 8.83 6.71 9.11; H23 9.50 7.38 6.79; H24 10.93 8.20 7.41; H25 10.79 6.45 7.56"}, {"state": "CuCl₂", "formula": "CuCl₂", "bonded_neighbours_Å": {"Cu1": "Cl2 2.03, Cl3 2.03"}, "bader_charges_e": {"Cu1": 0.87, "Cl3": -0.43}, "moments_muB": {"molecule": 1.0, "Cu1": 0.49, "Cl2": 0.26, "Cl3": 0.26}}]}, "run_times": ["r²SCAN+rVV10 relaxation in our DFT code, with the learned potential PET-MAD choosing the steps, 12 runs (87 to 112 atoms): 189 to 693 s each on 16 vCPUs (AMD EPYC).", "r²SCAN+rVV10 single point in our DFT code, with a search for lower electronic states, 12 runs (87 to 112 atoms): 120 to 1,562 s each on 16 vCPUs (AMD EPYC, Intel Xeon, Intel Xeon 6975P-C).", "search for low forms with the learned potential PET-MAD and D3(BJ), 5 runs (87 to 112 atoms): 1,309 to 1,837 s each on 16 vCPUs (AMD EPYC).", "search for low forms with the learned potential PET-MAD and D3(BJ) (90 atoms): 885 s on 32 vCPUs (Intel Xeon).", "rev-vdW-DF2 single point in our DFT code, with a search for lower electronic states, 4 runs (87 to 112 atoms): 92 to 1,128 s each on 16 vCPUs (AMD EPYC, Intel Xeon 6975P-C).", "RPBE single point in our DFT code, with a search for lower electronic states, 4 runs (87 to 112 atoms): 75 to 424 s each on 16 vCPUs (AMD EPYC, AMD EPYC 9755).", "HSE06-D3(BJ) single point in our DFT code, with a search for lower electronic states, 3 runs (87 to 90 atoms): 19 to 24 s each on one H200.", "anneals by molecular dynamics, and relaxations with a learned potential, and not DFT, 3 runs (87 to 112 atoms): 73 to 129 s each on one shared H100.", "HSE06-D3(BJ) single point in our DFT code, with a search for lower electronic states (112 atoms): 2,187 s on 16 vCPUs (AMD EPYC).", "search for a molecule's low forms with the learned potential OrbMol-v2, 3 runs (3 to 25 atoms): 11 to 110 s each on 8 vCPUs (AMD EPYC, Intel Xeon).", "r²SCAN+rVV10 relaxation of a molecule in our DFT code, with the learned potential OrbMol-v2 choosing the steps, 5 runs (3 to 25 atoms): 30 to 188 s each on 16 vCPUs (AMD EPYC).", "r²SCAN+rVV10 single point of a molecule in our DFT code, with a search for lower electronic states, 3 runs (3 to 22 atoms): 62 to 78 s each on 8 vCPUs (AMD EPYC).", "rev-vdW-DF2 single point of a molecule in our DFT code, with a search for lower electronic states, 2 runs (3 to 22 atoms): 40 to 66 s each on 8 vCPUs (AMD EPYC).", "RPBE single point of a molecule in our DFT code, with a search for lower electronic states, 2 runs (3 to 22 atoms): 18 to 74 s each on 8 vCPUs (AMD EPYC).", "HSE06-D3(BJ) single point of a molecule in our DFT code, with a search for lower electronic states, 2 runs (3 to 22 atoms): 15 to 17 s each on one H200.", "ωB97M-V single point of a molecule in our DFT code, with a search for lower electronic states, 2 runs (3 to 22 atoms): 19 to 21 s each on one H200.", "r²SCAN+rVV10 single point of a molecule in our DFT code, with a search for lower electronic states, 2 runs (25 atoms): 124 to 218 s each on 16 vCPUs (Intel Xeon, Intel Xeon 6975P-C).", "rev-vdW-DF2 single point of a molecule in our DFT code, with a search for lower electronic states (25 atoms): 123 s on 16 vCPUs (Intel Xeon).", "RPBE single point of a molecule in our DFT code, with a search for lower electronic states (25 atoms): 46 s on 16 vCPUs (Intel Xeon).", "HSE06-D3(BJ) single point of a molecule in our DFT code, with a search for lower electronic states (25 atoms): 142 s on 16 vCPUs (Intel Xeon).", "ωB97M-V single point of a molecule in our DFT code, with a search for lower electronic states (25 atoms): 379 s on 16 vCPUs (Intel Xeon).", "r²SCAN+rVV10 single point of the bulk crystal in our DFT code, with a search for lower electronic states (3 atoms): 8 s on 16 vCPUs (AMD EPYC).", "rev-vdW-DF2 single point of the bulk crystal in our DFT code, with a search for lower electronic states (3 atoms): 7 s on 16 vCPUs (AMD EPYC).", "RPBE single point of the bulk crystal in our DFT code, with a search for lower electronic states (3 atoms): 7 s on 16 vCPUs (AMD EPYC).", "HSE06-D3(BJ) single point of the bulk crystal in our DFT code, with a search for lower electronic states (3 atoms): 12 s on one H100."]}